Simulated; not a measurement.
{"formula": "NdGdH2Cl4", "space_group": "P-6m2", "property": "magnetic ground state among collinear orders", "method": {"name": "r²SCAN+rVV10", "program": "our DFT code", "known_error": "On compounds whose moments are Gd's in our tests, it told rightly whether a magnet has a net moment or is an antiferromagnet in 74 of 88, and gave a net moment to 14 of the 68 antiferromagnets. Its competing phases and elements may have used any of our builds. Put on one zero, their energies agreed within 0.13 meV per atom in nine of ten, but about one magnetic run in fifty ended in another state."}, "notes": ["The moments are spins alone, and a site's is that within a sphere whose radius is about 0.4 of its atom's shortest bond.", "Nd is calculated as trivalent, with its 4f electrons held in the core, so their moment and levels are left out. Its PAW file is pslibrary's, regenerated with an added f projector that was set by agreement with VASP.", "The gap in r²SCAN+rVV10 is usually too narrow, but the 4f levels that are left out, above all Pr's and Tb's, can really lie inside a wide gap, and make the real one narrower still.", "The nearest spins form triangles, whose three spins can't all be opposed. So a non-collinear order, which this search leaves out, may be lower."], "caution": "Some of these results are doubtful; see the notes after them.", "structure": {"cell": {"a": 3.846, "c": 12.928}, "sites": [["Nd", "1a", 0, 0, 0], ["Gd", "1b", 0, 0, 0.5], ["H", "1c", "1/3", "2/3", 0], ["H", "1f", "2/3", "1/3", 0.5], ["Cl", "2h", "1/3", "2/3", 0.3656], ["Cl", "2i", "2/3", "1/3", 0.1395]], "relaxed_in": "r²SCAN+rVV10", "starting_structure": "a calculated one from the Open Quantum Materials Database"}, "values": {"magnetic_order_without_the_4f_moments_of_Nd": "antiferromagnetic", "kind_of_order_is_decided_in_this_method": true, "net_moment_without_the_4f_moments_of_Nd_μB_per_formula_unit": 0.0, "site_moments_without_the_4f_moments_of_Nd_μB": {"Gd": [6.85, -6.85]}, "list_of_orders": [{"order": "the ground state's order (spins opposed in 2/3 of the Gd–Gd pairs at 3.85 Å, 1/3 at 6.66 Å and all at 12.93 Å)", "energy_meV_per_magnetic_atom": -3.5}, {"order": "spins opposed in 2/3 of the Gd–Gd pairs at 3.85 Å, 2/3 at 6.66 Å and all at 12.93 Å", "energy_meV_per_magnetic_atom": -3.5}, {"order": "spins opposed in 2/3 of the Gd–Gd pairs at 3.85 Å, 2/3 at 6.66 Å and none at 12.93 Å", "energy_meV_per_magnetic_atom": -3.5}, {"order": "spins opposed in none of the Gd–Gd pairs at 3.85 Å, none at 6.66 Å and all at 12.93 Å", "energy_meV_per_magnetic_atom": 0.0}, {"order": "parallel spins", "energy_meV_per_magnetic_atom": 0}]}, "ground_state": {"method": "r²SCAN+rVV10", "program": "our DFT code", "energy_above_hull_meV_per_atom": 4}, "notes_on_the_results": {"notes": ["By their coarse meshes of k-points, the list's energies can be several meV off.", "Spins are opposed in 2/3 of the Gd–Gd pairs at 3.85 Å.", "This is the lowest state found from five collinear starts. The list's distances and energies, per Gd, are from rougher runs with fewer k-points, on the structure relaxed from parallel spins. With the full k-points, and relaxed only where that promised a gain, this state lies 3.4 meV per Gd below parallel spins. Relaxing this order promised next to no gain, so its structure is the one to which the parallel start relaxed."]}}